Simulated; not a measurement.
{"formula": "UMo13P9", "space_group": "P-6m2", "property": "electric field gradients and quadrupole couplings", "method": {"name": "r²SCAN", "program": "dft", "known_error": "In our tests on 74 crystals, none a known magnet or with a U, 83 quadrupole couplings lay typically 10% from the measured ones, but small ones can be far off, and in four salts with nearly degenerate d orbitals Fe's Mössbauer splittings were mostly 1.6 to 3 times too large."}, "notes": ["The gradients are for atoms at rest. Vzz is the tensor's principal value of largest size. A coupling is the size of eQVzz/h, for the isotope's tabulated quadrupole moment Q (Stone, IAEA, INDC(NDS)-0833, 2021). A site's number counts its element's sites in the structure's order.", "Spin–orbit coupling is left out, which can move the gradients at and beside U. In our tests it moved some heavy elements' by next to nothing, and Bi's in Bi₂Se₃ by over half.", "The gradients are those of the magnetic state, whose order, uneven filling of the orbitals or slight distortion can give a site a gradient or an asymmetry that the structure's symmetry forbids. Where it makes a site's atoms differ, the largest is given. An NQR line leaves out the hyperfine field of that order, which would split it.", "The remaining notes are on the crystal's structure and ground state.", "A partly filled 5f shell has several states in r²SCAN, and a calculation can end in one that is up to 0.1 eV per atom above the lowest, with another gap and another ranking of the magnetic orders. In our tests, r²SCAN's volumes for metals with moments on uranium ran from 4% too small to 7% too large.", "DFT can miss strong correlation in the 5f bands of uranium, so the real states at the Fermi level may be quite different.", "r²SCAN can give a metal moments that are too large, or that the real one lacks, and can choose the wrong order."], "caution": "Some of these results are doubtful; see the notes after them.", "values": {"sites": {"U": {"Vzz_1e21_V_per_m2": null}, "Mo1": {"Vzz_1e21_V_per_m2": 2.95, "asymmetry": 0.0, "Vzz_axis": "along c", "isotope": "95Mo", "quadrupole_coupling_size_MHz": 1.57, "highest_NQR_line_MHz": 0.47}, "Mo2": {"Vzz_1e21_V_per_m2": -2.31, "asymmetry": 0.07, "Vzz_axis": "at right angles to c (towards a neighbouring P)", "isotope": "95Mo", "quadrupole_coupling_size_MHz": 1.23, "highest_NQR_line_MHz": 0.368}, "Mo3": {"Vzz_1e21_V_per_m2": 1.23, "asymmetry": 0.61, "Vzz_axis": "along c", "isotope": "95Mo", "quadrupole_coupling_size_MHz": 0.653, "highest_NQR_line_MHz": 0.184}, "Mo4": {"Vzz_1e21_V_per_m2": -2.99, "asymmetry": 0.25, "Vzz_axis": "at right angles to c (towards a neighbouring P)", "isotope": "95Mo", "quadrupole_coupling_size_MHz": 1.59, "highest_NQR_line_MHz": 0.471}, "P1": {"Vzz_1e21_V_per_m2": 2.32, "asymmetry": 0.65}, "P2": {"Vzz_1e21_V_per_m2": 0.51, "asymmetry": 0.72}, "P3": {"Vzz_1e21_V_per_m2": 2.6, "asymmetry": 0.66}}}, "structure": {"cell": {"a": 10.853, "c": 3.301}, "sites": [["U", "1a", 0, 0, 0], ["Mo", "1c", "1/3", "2/3", 0], ["Mo", "3k", 0.5742, 0.4258, 0.5], ["Mo", "3k", 0.8585, 0.1415, 0.5], ["Mo", "6l", 0.0537, 0.3839, 0], ["P", "3j", 0.7673, 0.2327, 0], ["P", "3k", 0.1279, 0.8721, 0.5], ["P", "3k", 0.43, 0.57, 0.5]], "relaxed_in": "r²SCAN", "starting_structure": "a measured one from the Crystallography Open Database"}, "ground_state": {"method": "r²SCAN", "program": "dft", "energy_above_hull_meV_per_atom": 11, "magnetic_order": "ferromagnetic", "kind_of_order_is_decided_in_this_method": false}, "notes_on_the_results": {"notes": ["In 10²¹ V/m², Vzz comes out as +3.22 (asymmetry 0.00) at U. That isn't given as a value, since the f shell may be partly filled, and this calculation can't be relied on for which of its orbitals are filled.", "By Löwdin's projections, Mo1's d orbitals hold 5.53 electrons, and dxy + dx²−y² − (dxz + dyz)/2 − dz² is +0.05, with z along the axis of Vzz; Mo2's d orbitals hold 5.48 electrons, and dxy + dx²−y² − (dxz + dyz)/2 − dz² is −0.09, with z along the axis of Vzz; Mo4's d orbitals hold 5.42 electrons, and dxy + dx²−y² − (dxz + dyz)/2 − dz² is −0.15, with z along the axis of Vzz. These counts move charge from anions to cations, so they compare only between sites with like neighbours, and to about 0.03 electron. A positive imbalance makes Vzz more positive, but uneven p orbitals, which aren't counted, often outweigh it.", "At P1, P2 and P3, a coarser mesh of k-points may change the gradient by up to a quarter, or by 0.04 × 10²¹ V/m² where it is small.", "The remaining notes are on the crystal's structure and ground state.", "The ground state's moments on uranium are the spins alone, without the orbital moments that spin–orbit coupling brings. The real moments on uranium, and their order, may be quite different, and in many such metals they vanish.", "The magnetic order is undecided, since the lowest states are too close to rank with confidence."]}, "run_times": {"this_property": ["r²SCAN single point with electric field gradients, 2 runs (23 atoms, spin-polarised): 2.4 min (375 k-points) and 4.3 min (684 k-points) on 16 vCPUs (AMD EPYC).", "r²SCAN single point (23 atoms, 540 k-points, spin-polarised): 4.0 min on 16 vCPUs (AMD EPYC).", "Together these used 2.9 vCPU-hours."]}}